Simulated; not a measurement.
{"formula": "Ca2MgCu3Ga4", "space_group": "P-4m2", "property": "optical response and colour of a metal", "method": {"name": "r²SCAN", "program": "dft", "known_error": "In our tests on 21 metals, its reflectance near 633 nm missed the measured one by 4 percentage points in the median, but by 19 to 28 in copper, TiN and AuAl₂, and in an earlier test by 38 in VN."}, "notes": ["The spectrum is that of independent particles, without local fields or spin–orbit coupling. The free electrons' damping isn't calculated, but taken as 0.1 eV. The transitions between bands are smeared by 0.1 eV, and their lifetimes, which would smooth peaks and dips, are left out.", "A reflectance is a flat surface's at normal incidence, and the colour is that of its mirror reflection in daylight. They and ε are means over polarisations. The film is free-standing and has that mean ε, and the sunlight is AM1.5G. The sphere is far smaller than the wavelength, and a value for a range is a mean over photon energy. The dip is the lowest clear local minimum from 390 to 750 nm, and its place is only rough.", "r²SCAN puts the filled d bands of Cu too high, so any transitions from them begin too low, in a true metal by some tenths of an eV.", "The lowest plasmon is taken as the first energy at which ε₁ rises through zero with an ε₂ under 2, or under 5 if that zero is sharp. The strongest peak of energy loss can lie far higher. Over 8 eV ε₁ often grazes zero, so the plasmon can be many eV wide, and another zero could have counted. Its energy hasn't been tested against measurement."], "structure": {"cell": {"a": 4.114, "c": 10.889}, "sites": [["Ca", "2g", 0, 0.5, 0.264], ["Mg", "1a", 0, 0, 0], ["Cu", "1b", 0.5, 0.5, 0], ["Cu", "2g", 0, 0.5, 0.6264], ["Ga", "1c", 0.5, 0.5, 0.5], ["Ga", "1d", 0, 0, 0.5], ["Ga", "2g", 0, 0.5, 0.8477]], "relaxed_in": "r²SCAN", "starting_structure": "a calculated one from the Alexandria database"}, "values": {"unscreened_plasma_energy_of_free_electrons_eV": 6.34, "least_unscreened_plasma_energy_over_polarisations_eV": 5.47, "polarisation_of_plasmon_and_onset": "across c", "lowest_plasmon_eV": 13.07, "interband_onset_eV": null, "reflectance_percent": {"450 nm": 48, "550 nm": 77, "633 nm": 77, "650 nm": 76}, "permittivity_at_633_nm": {"ε1": -17, "ε2": 14}, "dip_in_reflectance": {"wavelength_nm": 690, "reflectance_percent": 73}, "interband_ε2": {"0.5 eV": 76, "0.75 eV": 37, "1 eV": 25, "1.25 eV": 18, "1.5 eV": 16, "2 eV": 11, "3 eV": 7.6, "5 eV": 5.0}, "plasmonic_quality_−ε1/ε2_at_633_nm": 1.2, "colour_CIELAB": {"L*": 89, "a*": -6, "b*": 22, "C*": 23}, "sunlight_absorbed_by_an_opaque_piece_percent": 26, "daylight_through_a_10_nm_film_percent": 39, "width_of_hyperbolic_range_eV": 0.0, "absorption_of_a_small_sphere_in_water_um2_per_um3": {"400 to 700 nm": 28, "700 to 1350 nm": 3.6}, "mean_interband_ε2_from_800_to_2500_nm": 30}, "ground_state": {"method": "r²SCAN", "program": "dft", "energy_above_hull_meV_per_atom": 83, "magnetic_order": "none"}, "notes_on_the_results": {"notes": ["The free electrons' plasma energy is 6.34 eV (6.7 across c and 5.5 along c). The plasmon is given for light polarised across c, where the crystal conducts best. With the transitions between bands, the lowest plasmon lies at 13.07 eV, where that polarisation's ε₁ rises through zero and ε₂, with the free electrons' part, is 0.42.", "Up to 8 eV, the mean ε₂ of the transitions between bands has a local peak of 9.4 at 4.0 eV. For light polarised across c, the ε₂ of the transitions between bands is already over 1 at 0.3 eV, the lowest energy that is looked at, so no onset is given. A clear window, in which it stays under 1 just above the plasmon, is looked for only where the plasmon lies under 5 eV.", "At 633 nm, depending on the polarisation, it reflects 75% across c and 82% along c, a contrast of 7 points.", "The absorption of a small sphere of it in water has no strong, clear peak between 0.5 and 5 eV, but rises to 105 μm² per μm³ by 5 eV. The sphere's plasmon needs ε₁ near −3.5 and a small ε₂.", "From 3.57 eV to 3.96 eV, ε₁ is negative for one polarisation and positive for another. But to count as hyperbolic it has to be larger in size than ε₂ in both, and no such range is 0.05 eV wide. Within that stretch it comes nearest at 3.80 eV, where ε is −2.0 + 7.4i across c and 1.8 + 9.5i along c."]}, "run_times": {"this_property": ["r²SCAN single point with independent-particle optics (10 atoms, 324 k-points, 162-point k-mesh for the optics, 137 bands, k·p interpolation between the k-points): 70 s on 4 vCPUs (AMD EPYC)."]}}